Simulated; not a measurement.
{"formula": "FeTe2", "space_group": "Pnnm", "property": "point defect", "of": {"defect": "N on Te's site"}, "method": {"name": "r²SCAN supercell at one k-point, searched from several starting structures in PBEsol, corrected for its size, and set against HSE06's band edges", "program": "VASP 6.6.1, with our DFT code for the band edges and the permittivity, our DFT code for the search for higher spins, and pydefect 0.10.1 for the correction", "known_error": "Twenty-four acceptors' levels were 0.26 eV from measured ones on average, and mostly too deep; formation energies were 0.5 eV off for Schottky and Frenkel pairs, nearly all in halides, and a like calculation of neutral oxygen vacancies was 0.8 eV off."}, "notes": ["Charges from +1 to −1 were calculated, in a supercell of 48 atoms whose images lie 10.5 Å apart. There, at one mean-value k-point, away from Γ, VASP relaxed 13 defect structures with PBEsol, and then, with r²SCAN, the best at each charge that the defect held. A relaxation stops, often at its first step in the second functional, once it is predicted to gain under 4 meV more in the first or 8 meV in the second, and that gain is counted. One that runs out of steps may have up to 50 meV left. The size correction (after Kumagai and Oba) uses a static permittivity of 21 to 32 by axis.", "N₂ is taken as no richer than at 1000 K and 1 bar, and all else is at 0 K."], "caution": "Some of these results are doubtful; see the notes after them.", "structure": {"cell": {"a": 5.246, "b": 6.246, "c": 3.88}, "sites": [["Fe", "2a", 0, 0, 0], ["Te", "4g", 0.2241, 0.363, 0]], "relaxed_in": "r²SCAN", "starting_structure": "a calculated one from the Materials Project"}, "values": {"host_band_gap_eV": 1.09, "stable_charges": null, "transition_levels": [{"charges": "+1/-1", "above_valence_band_eV": null, "below_conduction_band_eV": null}], "formation_energy_with_fermi_level_at_valence_band_top_eV": {"+1": null, "-1": 4.84}, "formation_energy_with_fermi_level_in_mid_gap_eV": null, "growth_for_these_energies": {"favours_the_defect": "most", "chemical_potentials_from_elements_at_0_K_eV": {"N": -1.03, "Te": 0.0}, "in_equilibrium_with": ["the phases into which the crystal would decompose, in its place", "N₂ gas at 1000 K and 1 bar", "elemental Te"]}, "unpaired_electrons": {"+1": null, "-1": 2}}, "ground_state": {"method": "r²SCAN", "program": "our DFT code", "energy_above_hull_meV_per_atom": 25, "magnetic_order": "none"}, "notes_on_the_results": {"notes": ["Aligned by the mean electrostatic potential, HSE06's valence-band top lies 0.34 eV below r²SCAN's, and its conduction-band bottom 0.35 eV above r²SCAN's, whose gap is 0.40 eV with the supercell's settings. These values leave out spin–orbit coupling, which narrows the ground state's gap by 0.02 eV. Unless it is said below, a deep level stays put while those edges move, so its depth changes by that edge's shift.", "At a charge of −1, with two unpaired electrons and 75% of the atoms' spin on three Fe, it has 2 Fe at 1.74 Å, where Te had 3 Fe at 2.56 Å and 1 Te at 2.91 Å (of which 1 Fe is now 3.53 Å away and 1 Te is now 3.27 Å away), and lies 1.0 Å off the site. At a charge of +1, with four unpaired electrons and 46% of the atoms' spin on one Fe, it has 2 Fe at 1.69 to 1.79 Å, where Te had 3 Fe at 2.56 Å and 1 Te at 2.91 Å (of which 1 Fe is now 3.24 Å away and 1 Te is now 3.21 Å away), and lies 0.7 Å off the site, and one Fe atom has moved 1.0 Å towards the defect's site.", "These energies put the crystal 25 meV per atom above its competing phases of other formulas, which is within the functional's error, so it is taken as level with them, which narrows the chemical potentials' range or fixes them.", "Where a closed shell's last filled and first empty orbitals lay close in energy and were at least partly localised, our DFT code relaxed it in r²SCAN both without spin and as a triplet. For the charge of +1, where they lay 0.48 eV apart, the triplet was then relaxed in VASP too, and there it lies 0.14 eV lower than the closed shell once the spread carriers have moved with the band edges (0.47 eV lower before), and so takes its place. So the spin at +1 is unsure in r²SCAN. The same test on that triplet gave a quintet, which was then relaxed in VASP too, and there it lies 0.27 eV lower than the triplet once the spread carriers have moved with the band edges (0.07 eV higher before), and so takes its place. So the spin at +1 is unsure in r²SCAN. For the charge of −1, where they lay 0.31 eV apart, the triplet was then relaxed in VASP too, and there it lies 0.30 eV lower than the closed shell, and so takes its place. No state with opposed spins and no net moment was sought.", "The following capture's numbers are only for information, and aren't settled, since the energy of one of its two charges isn't. At a charge of −1 the defect can capture a hole from the valence-band top, which frees 0.57 eV. The atoms then move, and give 0.57 eV to phonons, which is more than that, so it gives off no light. By the forces that set off that motion, the phonons' mean energy is 15 meV, and so the Huang–Rhys factor is 38. The two states' parabolas cross 0.00 eV up, which is the classical barrier to capture without light. Any error in HSE06's gap passes into these energies. This capture is at the level (0/−1), 0.57 eV above the valence-band top and 0.52 eV below the conduction-band bottom. That isn't among the levels above, since the state at a charge of 0 didn't come out stable. In that state, with one unpaired electron and 53% of the atoms' spin on one Fe, it has 2 Fe at 1.72 to 1.74 Å, where Te had 3 Fe at 2.56 Å and 1 Te at 2.91 Å (of which 1 Fe is now 3.28 Å away and 1 Te is now 3.20 Å away), and lies 0.8 Å off the site, and one Fe atom has moved 0.9 Å towards the defect's site.", "This method gives each carrier all of its band edge's move from r²SCAN to HSE06, or none of it, though a carrier may really take a part. Carriers in a wide orbital are given all of it, which raises the calculated state by 0.3 eV at a charge of 0, and may be too much. So the energy at a charge of 0 turns on that, and isn't settled. That leaves the list of stable charges and the level (+1/−1) unsettled.", "These numbers aren't settled, and are only for information. With the Fermi level at the valence-band top, the formation energy came out at 4.27 eV at a charge of 0.", "Each charge's spin was chosen at a k-point that splits degenerate levels, and in PBEsol unless another came close there or a triplet was run as above, so a higher one may be the true one. Only the nearest neighbours are listed, so longer bonds may be left out. HSE06 may make the gap of a non-magnetic compound of Fe far too wide, as it does pyrite's by over 1 eV, so levels may lie nearer one edge or both than is given. The edges' error also passes into the formation energies of charged states, and of those with a shallow or localised carrier.", "With two or more holes, this defect may have a lower structure than the search found, since the atoms around it can then bond or move in more ways than were tried. So the values that this is likeliest to change aren't given, and the others are for the structures that were found.", "The remaining notes are on the crystal's structure and ground state.", "In r²SCAN, a gap as narrow as this crystal's is often half the real one, or less."]}, "run_times": {"this_property": ["Our DFT code, r²SCAN single point (6 atoms, 72 k-points): 6 s on 4 vCPUs (AMD EPYC).", "Our DFT code, HSE06 single point with band energies (6 atoms, 175 k-points, bands at 8 k-points): 2.1 min on 16 vCPUs (AMD EPYC).", "Our DFT code, r²SCAN single point with band energies (6 atoms, 180 k-points, bands at 4 k-points): 8 s on 4 vCPUs (AMD EPYC).", "Our DFT code, r²SCAN DFPT Γ-point phonons, permittivity and Born charges with their ground state (6 atoms, 200 k-points, further k-points of its own for the field's response): 41 s on 16 vCPUs (AMD EPYC).", "pydefect, finite-size charge corrections, 18 runs: 2 to 4 s each on 4 vCPUs, summing to 47 s.", "Our DFT code, r²SCAN relaxation of a supercell's atoms, to compare its spins, 6 runs (48 atoms, 1 k-point): from 70 s (3 steps) to 19 min (spin-polarised, 9 steps) on 4 vCPUs (Intel Xeon), summing to 52 min.", "Its runs, timed or not, include those on the perfect crystal, and any on an element, but not those behind its hull of competing phases."]}}